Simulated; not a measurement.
{"formula": "AlPSe", "space_group": "C2/m", "property": "one free layer's structure and bands, and the energy to peel it off the crystal", "method": {"name": "r²SCAN+rVV10, with HSE06 for the gap that is marked so", "program": "dft", "known_error": "In our tests its exfoliation energies lay within the wide scatter of measurements for three crystals and 35% under the one measurement for a fourth, the gaps of 11 monolayers were on average a fifth narrower than tunnelling spectra give on a substrate (which itself narrows them), and the ionisation energies of three dichalcogenides were within 0.15 eV of the usual values on a substrate, so that with the narrow gaps their affinities came out 0.4 to 0.6 eV too large, while wide-gap BN's ionisation energy was 1.5 eV too small. Those tests were all without HSE06."}, "notes": ["The layer's values leave out spin–orbit coupling.", "The layer was relaxed with about 14 Å of vacuum between its images, keeping its symmetry, and wasn't tested for distortions or unstable vibrations. Its cell is converged to about 0.3% by its stress, with any steps made between relaxations in fixed cells.", "The space group and the ground state are the bulk crystal's, as are the sizes of the errors in the later notes, though their warnings about the method hold for the layer too."], "caution": "Some of these results are doubtful; see the notes after them.", "structure": {"free_layer": {"layer_group_in_its_standard_setting": "p2_1/m11", "cell": {"a": 3.586, "b": 6.969, "gamma": 90.0}, "columns": ["element", "x", "y", "height_Å"], "atoms": [["Al", 0.25, 0.6595, -0.598], ["Al", 0.75, 0.3405, 0.598], ["P", 0.25, 0.9926, -0.747], ["P", 0.75, 0.0074, 0.747], ["Se", 0.75, 0.4849, -1.646], ["Se", 0.25, 0.5151, 1.646]], "relaxed_in": "r²SCAN+rVV10"}, "bulk_crystal": {"cell": {"a": 12.816, "b": 3.6, "c": 6.91, "beta": 116.73}, "sites": [["Al", "4i", 0.1963, 0, 0.1158], ["P", "4i", 0.1844, 0, 0.442], ["Se", "4i", 0.3935, 0, 0.1376]], "relaxed_in": "r²SCAN+rVV10", "starting_structure": "a calculated one from the Alexandria database"}}, "values": {"exfoliation_energy_meV_per_Å2": 14.6, "exfoliation_energy_meV_per_atom": 61, "layer_band_gap_eV": 1.11, "layer_gap_is_direct": true, "layer_valence_top_at": "Γ", "layer_conduction_bottom_at": "Γ", "layer_band_gap_hse06_eV": 1.69, "layer_ionisation_energy_eV": 5.19, "layer_electron_affinity_eV": 4.09, "layer_magnetic_order": "none", "layer_thickness_between_outermost_nuclei_Å": 3.29, "layer_strain_when_freed_percent": {"least": -0.4, "greatest": 0.9}, "layer_spacing_in_the_crystal_Å": 5.72, "shortest_contact_between_layers_Å": 3.81}, "ground_state": {"method": "r²SCAN+rVV10", "program": "dft", "energy_above_hull_meV_per_atom": 131, "magnetic_order": "none"}, "notes_on_the_results": {"notes": ["Where the edges lie is less sure than the gap, since other valleys may come close.", "In HSE06, by the DFT code, at the same positions and without spin–orbit coupling, the layer's gap is 1.69 eV, direct or nearly so. The crystal's gap in HSE06 is 1.37 eV.", "The shortest contact between the crystal's layers is P–Se, which may be partly a chemical bond, unlike those in the van der Waals crystals of our tests.", "The remaining notes are on the crystal's structure and ground state.", "At its size, the gap in r²SCAN+rVV10 is typically 20 to 40% too narrow, by our tests, and can be under half the real one."]}, "run_times": {"this_property": ["r²SCAN+rVV10 single point, 9 runs (6 atoms): from 7 s (28 k-points, cell with vacuum) to 15 s (315 k-points) on 4 vCPUs (AMD EPYC), summing to 1.8 min.", "r²SCAN+rVV10 single point (6 atoms, 315 k-points): 9 s on 16 vCPUs (AMD EPYC).", "r²SCAN+rVV10 relaxation in a fixed cell, 4 runs (6 atoms, 45 k-points, cell with vacuum): from 7 s (4 steps) to 8 s (5 steps) on 16 vCPUs (AMD EPYC), summing to 31 s.", "r²SCAN+rVV10 single point with band energies (6 atoms, 28 k-points, bands at 51 k-points, cell with vacuum): 4 s on 16 vCPUs (AMD EPYC).", "r²SCAN+rVV10 single point with band energies, 3 runs (6 atoms, 28 k-points, cell with vacuum): from 8 s (bands at 10 k-points) to 10 s (bands at 32 k-points) on 4 vCPUs (AMD EPYC), summing to 27 s.", "HSE06 single point with band energies (6 atoms, 32 k-points, bands at 3 k-points, cell with vacuum): 13 s on 32 vCPUs (AMD EPYC).", "HSE06 single point with band energies (6 atoms, 108 k-points, bands at 4 k-points): 13 s on 16 vCPUs (AMD EPYC).", "Together these used 31 vCPU-minutes."]}}